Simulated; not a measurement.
{"formula": "Fe2IrPt", "space_group": "P4/mmm", "property": "Bader charges", "method": {"name": "r²SCAN, with Bader's analysis of the density", "program": "our DFT code", "known_error": "In our tests on over 100 crystals, our DFT code's and VASP's mean charges of an element differed by 0.01 e in the median, and by about 0.3 e at most, in perchlorates, where our DFT code's match a calculation with all the electrons."}, "notes": ["A Bader charge is not an oxidation state: in a salt it's usually smaller, and in an alloy it also counts how the atoms share the space.", "Our own script averages the atoms' charges, and gives any maximum of the density on a bond between two like atoms of a non-metal or metalloid to those atoms.", "Electrons between the atoms, as in an electride, count as an atom's unless the density has a maximum there.", "The values leave out spin–orbit coupling.", "The remaining notes are on the crystal's structure and ground state.", "r²SCAN can give a metal moments that are too large, or that the real one lacks, and can choose the wrong order."], "structure": {"cell": {"a": 2.782, "c": 7.035}, "sites": [["Fe", "2g", 0, 0, 0.2416], ["Ir", "1c", 0.5, 0.5, 0], ["Pt", "1d", 0.5, 0.5, 0.5]], "relaxed_in": "r²SCAN", "starting_structure": "a calculated one from the Alexandria database"}, "values": {"mean_charges_e": {"Fe": 0.8, "Ir": -0.81, "Pt": -0.79}, "mean_basin_volumes_Å3": {"Fe": 9.7, "Ir": 17.2, "Pt": 17.9}}, "ground_state": {"method": "r²SCAN", "program": "our DFT code", "energy_above_hull_meV_per_atom": 0, "magnetic_order": "antiferromagnetic"}, "run_times": {"this_property": ["Our DFT code, r²SCAN single point with Bader charges (8 atoms, 810 k-points, spin-polarised): 60 s on 4 vCPUs (Intel Xeon)."]}}